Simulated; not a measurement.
{"formula": "RbCdF3", "space_group": "R-3c", "property": "relaxed structure and formation energy", "method": {"name": "r²SCAN", "program": "dft", "known_error": "On oxides and halides in our tests, it missed measured formation enthalpies by 0.07 eV per atom and volumes by 1% on average. Its competing phases and elements may have used any of our builds. Put on one zero, their energies agreed within 0.13 meV per atom in nine of ten, but about one magnetic run in fifty ended in another state."}, "notes": ["A learned potential took the relaxation's first steps, and DFT finished it. No distortion of lower symmetry was looked for, except any that an order of spins or orbitals brings, so the crystal may be unstable against one.", "The hull is built from a list of measured and predicted phases of these elements, in the same method. Most of those were relaxed by a learned potential and then loosely by DFT, which in a few left the potential's cell as it was.", "The formation energy is relative to bcc Rb, hcp Cd and F₂ molecules.", "The gap of a halide in r²SCAN is typically 25 to 35% too narrow, by our tests."], "values": {"formation_energy_eV_per_atom": -2.712, "energy_above_hull_meV_per_atom": 0, "cohesive_energy_eV_per_atom": 3.6, "band_gap_eV": 4.0, "gap_is_direct": true, "least_direct_gap_eV": 4.0, "density_g_per_cm3": 4.94, "volume_Å3_per_atom": 17.13, "magnetic_order": "none", "dimensions_of_bonding": 3, "is_polar": false, "nearest_neighbours_Å": {"Cd–F": 2.21, "Rb–F": 2.92}, "neighbours": {"Rb": "12 F (3 at 2.92, 6 at 3.11 and 3 at 3.33 Å) [RbF₁₂ cuboctahedron]", "Cd": "6 F at 2.21 Å [CdF₆ octahedron]", "F": "2 Cd at 2.21 Å (169° apart) and 4 Rb (1 at 2.92, 2 at 3.11 and 1 at 3.33 Å)"}, "shortest_distances_of_other_pairs_Å": {"Rb–Cd": 3.8}, "lowest_mixture_of_other_formulas": [{"formula": "Rb4Cd3F10", "space_group": "I4/mmm", "share_of_atoms": 0.85, "formation_energy_eV_per_atom": -2.734, "structure_is_from": "Alexandria"}, {"formula": "CdF2", "space_group": "Fm-3m", "share_of_atoms": 0.15, "formation_energy_eV_per_atom": -2.495, "structure_is_from": "the Materials Project"}], "energy_above_that_mixture_meV_per_atom": -14}, "measured": ["Measured on RbCdF3 (perovskite (cubic), Pm-3m): density 4.971 g/cm³ (298 K, X-ray)."], "structure": {"cell": {"a": 6.252, "c": 15.18}, "sites": [["Rb", "6a", 0, 0, 0.25], ["Cd", "6b", 0, 0, 0], ["F", "18e", 0.4673, 0, 0.25]], "relaxed_in": "r²SCAN", "before_relaxation": {"source": "a calculated one from the Alexandria database", "space_group": "R-3c", "cell": {"a": 6.37, "c": 15.423}, "sites": [["Rb", "6a", 0, 0, 0.25], ["Cd", "6b", 0, 0, 0], ["F", "18e", 0.4588, 0, 0.25]]}}, "notes_on_the_results": {"notes": ["Through its 6 F, Cd shares corners with 6 Cd (Cd–F–Cd 169°). That count leaves out Rb.", "Another structure of this formula, one from the Materials Project in space group Pm-3m, lies 1 meV per atom above the crystal, which counts as a tie, and has nearly the same volume.", "The relaxed crystal is itself among the listed phases, one built by analogy with a form of NaCdF₃.", "No moments survive from a start with parallel spins.", "The band gap is direct, at Γ."]}, "run_times": {"relaxation_and_ground_state": ["The learned potential PET-MAD, first guess at the structure, which DFT may not use (10 atoms): 17 s on 4 vCPUs (AMD EPYC).", "r²SCAN single point, 2 runs (10 atoms): 20 s (4×4×4 k-mesh, spin-polarised) and 24 s (6×6×6 k-mesh) on 4 vCPUs (Intel Xeon).", "r²SCAN relaxation (10 atoms, 4×4×4 k-mesh, 5 steps): 12 s on 4 vCPUs (Intel Xeon).", "r²SCAN single point with band energies, 2 runs (10 atoms, 4×4×4 k-mesh): 12 s (bands at 3 k-points) and 16 s (bands at 60 k-points) on 4 vCPUs (Intel Xeon).", "Together these used 6.7 vCPU-minutes."]}}